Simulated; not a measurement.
{"formula": "FeBO3", "space_group": "R-3c", "property": "core-level shift in X-ray photoemission", "of": {"line": "B 1s", "reference": "ZrB₂, in space group 191"}, "method": {"name": "r²SCAN without a U or spin–orbit coupling, with a core electron taken out of one atom in a supercell of 80 atoms, and the valence electrons relaxed (ΔSCF). Our own script subtracts the reference crystal's result", "program": "VASP 6.6.1, with our DFT code and pydefect 0.10.1 for a charged supercell's images", "known_error": "Our only tests on magnets were ten lines of Fe, Co, Ni, NiO, Co₃Sn₂S₂, CuBi₂O₄ and VN (to which r²SCAN gives moments), of which divalent Cu's lay 1.5 eV below the measured one, and the others from 0.7 below to 0.4 above, while in ionic oxides without moments most lines were about 1 eV too high."}, "notes": ["The spins were started in the crystal's antiferromagnetic order, but without its U. The reference, ZrB₂, is calculated with no moments allowed, so any shift includes what the moments themselves do.", "The hole leaves the supercell charged. The screening part includes a correction of +0.39 eV for its periodic images, with the electrons' permittivity of 5.6 to 6.0 that our DFT code gives in PBEsol+U.", "Counted from the valence band's top, as the known error's measurements of such crystals are too, a shift tells as much of that top as of the atom's charge. Counted from the Fermi level, as most spectra are, the line would lie higher by up to that top's real distance from the conduction band. The top is r²SCAN's, whose error differs between kinds of state, so a small shift between two crystals with unlike tops may be the functional's.", "A positive shift is a higher binding energy than the reference's. The initial-state part is from the level's depth in the ground state, and the screening part is positive where the hole is screened less well than in the reference. Satellites, vibrations and surfaces are left out.", "The level's depth is from the crystal's own cell, and the screening part from two runs of the supercell with the same settings, with the hole and without. There the hole's atom is a species of its own, and the others may have softer PAW files.", "The reference was calculated at its measured structure.", "The remaining notes are on the crystal's structure and ground state.", "In our tests on oxides, the gap in r²SCAN with a U missed measured ones by 0.5 eV on average, and was about as often too wide as too narrow.", "r²SCAN+U can choose the wrong magnetic order, or give one to a crystal that really has none."], "values": {"binding_energy_from_the_valence_band_top_eV": 189.05, "binding_energy_shift_eV": 1.15, "initial_state_part_eV": -1.06, "screening_part_eV": 2.21, "counted_from": "the valence band's top", "reference_counted_from": "the Fermi level"}, "structure": {"cell": {"a": 4.633, "c": 14.535}, "sites": [["Fe", "6b", 0, 0, 0], ["B", "6a", 0, 0, 0.25], ["O", "18e", 0.2972, 0, 0.25]], "relaxed_in": "r²SCAN+U (U = 2.5 eV on Fe)", "starting_structure": "a measured one from the Crystallography Open Database"}, "ground_state": {"method": "r²SCAN+U", "program": "our DFT code", "energy_above_hull_meV_per_atom": 0, "magnetic_order": "antiferromagnetic"}, "run_times": {"this_property": ["Our DFT code, PBEsol+U DFPT permittivity and Born charges with their ground state (10 atoms, 200 k-points, further k-points of its own for the field's response, spin-polarised): 19 s on 16 vCPUs (AMD EPYC).", "pydefect, image-charge correction: 2 s on 4 vCPUs (Intel Xeon).", "Its runs, timed or not, include those on its reference."]}}